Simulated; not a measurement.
{"formula": "K2MnI5", "space_group": "I4mm", "property": "relaxed structure and formation energy", "method": {"name": "r²SCAN+U+rVV10 (U = 1.7 eV on Mn)", "program": "our DFT code", "known_error": "On oxides and halides with a U in our tests, it missed measured formation enthalpies by 0.03 eV per atom and volumes by 2% on average. Its competing phases and elements may have used any of our builds. Put on one zero, their energies agreed within 0.13 meV per atom in nine of ten, but about one magnetic run in fifty ended in another state."}, "notes": ["A learned potential took the relaxation's first steps, and DFT finished it. No distortion of lower symmetry was looked for, except any that an order of spins or orbitals brings, so the crystal may be unstable against one.", "The values with spin–orbit coupling rest on a further run, with no atom moved and the spins started along c. All the others leave it out. In our tests on six compounds, our DFT code and VASP differed by 0.01 eV per atom on average in the coupling's effect on the formation energy.", "The hull is built from a list of measured and predicted phases of these elements, in the same method. Most of those were relaxed by a learned potential and then loosely by DFT, which in a few left the potential's cell as it was.", "The energies of the metals with a U, and of O₂, F₂ and Cl₂, each have a shift that is fitted to measured formation enthalpies.", "A label such as I1 counts that element's sites, in the structure's order.", "The formation energy is relative to bcc K, Mn's fitted energy and solid I₂.", "Our list of phases has no other structure of this formula, so none was compared.", "r²SCAN+U+rVV10 can choose the wrong magnetic order, or give one to a crystal that really has none."], "caution": "Some of these results are doubtful; see the notes after them.", "values": {"formation_energy_eV_per_atom": -1.065, "energy_above_hull_meV_per_atom": 105, "band_gap_eV": 0.0, "states_at_fermi_level_per_eV_per_atom": 0.06, "unenhanced_sommerfeld_coefficient_mJ_per_K2_per_mol_of_atoms": 0.14, "density_g_per_cm3": 3.82, "volume_Å3_per_atom": 41.69, "magnetic_order": "ferromagnetic", "kind_of_order_is_decided_in_this_method": true, "net_moment_μB_per_formula_unit": 4.0, "formation_energy_with_spin_orbit_eV_per_atom": -1.055, "band_gap_with_spin_orbit_eV": 0.0, "states_at_fermi_level_with_spin_orbit_per_eV_per_atom": 0.07, "dimensions_of_bonding": 3, "is_polar": true, "nearest_neighbours_Å": {"Mn–I": 2.7, "K–I": 3.78}, "neighbours": {"K": "10 I (4 at 3.78, 4 at 3.82 and 2 at 4.35 Å)", "Mn": "5 I (1 at 2.70 and 4 at 2.75 Å) [MnI₅ square pyramid]", "I1": "1 Mn at 2.70 Å and 4 K at 4.35 Å", "I2": "1 Mn at 2.75 Å and 4 K (2 at 3.78 and 2 at 3.82 Å)"}, "lowest_mixture_of_other_formulas": [{"formula": "KMnI3", "space_group": "Pnma", "share_of_atoms": 0.625, "formation_energy_eV_per_atom": -1.186, "structure_is_by_analogy": true}, {"formula": "KI3", "space_group": "Pnma", "share_of_atoms": 0.25, "formation_energy_eV_per_atom": -0.867, "structure_is_by_analogy": true}, {"formula": "KI", "space_group": "Fm-3m", "share_of_atoms": 0.125, "formation_energy_eV_per_atom": -1.693, "structure_is_from": "the Materials Project"}], "energy_above_that_mixture_meV_per_atom": 105}, "structure": {"cell": {"a": 8.542, "c": 9.141}, "sites": [["K", "4b", 0, 0.5, 0], ["Mn", "2a", 0, 0, 0.2027], ["I", "2a", 0, 0, 0.9069], ["I", "8c", 0.224, 0.224, 0.2535]], "relaxed_in": "r²SCAN+U+rVV10 (U = 1.7 eV on Mn)", "before_relaxation": {"source": "a calculated one from the Alexandria database", "space_group": "I4mm", "cell": {"a": 8.506, "c": 9.803}, "sites": [["K", "4b", 0, 0.5, 0], ["Mn", "2a", 0, 0, 0.2045], ["I", "2a", 0, 0, 0.9323], ["I", "8c", 0.2213, 0.2213, 0.255]]}}, "notes_on_the_results": {"notes": ["The states at the Fermi level are averaged over about 0.1 eV. Its bands overlap so little that this average may be what gives it most of them, so they and the Sommerfeld coefficient are only rough.", "The Mn ions lie on a symmetry axis and, by a rough count from the net moment, may have their d level partly filled, and no run started from a Jahn–Teller distortion that alternates from ion to ion. So r²SCAN+U+rVV10 could have missed a gap that needs such a distortion, or an order of the orbitals or charges.", "Occupations of the d shells' natural orbitals, out of 1 for each spin, with U = 1.7 eV on Mn: Mn, majority 1.00 × 3, 0.99, 0.89 and minority 0.20, 0.11, 0.05 × 2, 0.03.", "The electrons with a U may settle in several states, and this is the lowest that a search found in this cell.", "It has no gap, as the valence and conduction bands overlap, by at least 0.06 eV.", "With spin–orbit coupling it has no gap, as the valence and conduction bands, of both spins together, overlap by at least 0.10 eV. Without it there is none, as they overlap by at least 0.06 eV. The two overlaps come from different k-points, so a change in them needn't all be the coupling's.", "The crystal comes out as a metal with its U, which suits insulators: a U favours moments, and an order of charges or orbitals that would open a gap can be missed."]}, "run_times": {"relaxation_and_ground_state": ["The learned potential PET-OMat, first guess at the structure, which DFT may not use (8 atoms): 12 s on 4 vCPUs (AMD EPYC).", "Our DFT code, r²SCAN+U+rVV10 single point, 7 runs (8 atoms, spin-polarised): from 18 s (16 k-points, light settings) to 40 s (128 k-points, light settings) on 4 vCPUs (Intel Xeon), summing to 3.1 min.", "Our DFT code, r²SCAN+U+rVV10 single point, 3 runs (spin-polarised, light settings): from 15 s (16 atoms, 48 k-points) to 20 s (32 atoms, 32 k-points) on 16 vCPUs, summing to 55 s.", "Our DFT code, r²SCAN+U+rVV10 search for the lowest filling of the orbitals, 2 runs (8 atoms, 2×2×2 k-mesh, spin-polarised, light settings): 22 to 42 s each on 4 vCPUs (Intel Xeon).", "Our DFT code, r²SCAN+U+rVV10 relaxation, 7 runs (spin-polarised): from 21 s (8 atoms, 75 k-points, 7 steps) to 2.7 min (32 atoms, 64 k-points, 2 steps) on 16 vCPUs, summing to 8.8 min.", "Our DFT code, r²SCAN+U+rVV10 single point with band energies, 4 runs (8 atoms, 256 k-points, spin-polarised): from 18 s (bands at 94 k-points) to 34 s (bands at 3 k-points) on 16 vCPUs, summing to 1.8 min.", "Our DFT code, r²SCAN+U+rVV10 single point with density of states (8 atoms, 4×4×4 k-mesh, 8×8×8 k-mesh for the density of states, spin-polarised): 33 s on 16 vCPUs (Intel Xeon).", "Our DFT code, r²SCAN+U+rVV10+SOC single point with density of states (8 atoms, 4×4×4 k-mesh, 8×8×8 k-mesh for the density of states): 17 s on 16 vCPUs (AMD EPYC).", "Our DFT code, r²SCAN+U+rVV10+SOC single point with band energies (8 atoms, 4×4×4 k-mesh, bands at 14 k-points): 10 s on 16 vCPUs (AMD EPYC).", "Together these used 3.6 vCPU-hours."]}}